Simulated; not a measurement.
{"material": "Cs7O", "space_group": "P-6m2 (187)", "method": "Plane-wave PAW DFT in our DFT code, on a perfect, fully ordered crystal, which may really be disordered, or stable only at another pressure or temperature. The main method, r²SCAN, relaxed it at 0 K within its space group, and searched its primitive cell for a lower electronic or magnetic state. Its Fermi surface is in r²SCAN, PBEsol, LAK (the meta-GGA of Lebeda, Aschebrock and Kümmel), HSE06 and r²SCAN with spin–orbit coupling, all from that structure and any moments, with no further search. Spin–orbit coupling is left out unless it's named. The interpolated bands were cut into sheets at a row of energies, for a thermal mean at 295 K, and Chambers's formula was summed over the electrons' semiclassical orbits on them, without magnetic breakdown. Except in any section on phonons, the scattering isn't calculated. Every state is assumed to have either the same mean free path λ or the same relaxation time, whose size then cancels from the weak-field Hall coefficient. In r²SCAN, PBEsol, LAK, HSE06 and r²SCAN with spin–orbit coupling the sheets are the program's coarser ones, since the run with the usual ones failed. The Hall tensors for assumed scattering in r²SCAN, PBEsol and LAK, at 295 K, and any bands' parts of them, come instead from further runs, in which our own code summed the weak-field limit of Chambers's formula over the sheets' triangles, with no orbits. Those sheets were cut at the usual accuracy.", "definitions": "The Hall tensor R is that of E = (R B) × J, and is negative for electrons. Its mean is a third of its trace. The Hall density is 1/|eR|, from that mean, and counts the carriers only for a single round pocket. ρλ is the resistivity times an equal path, and its mean is that of the mean conductivity. The Hall mobility is the size of the mean R over the mean resistivity, so in an anisotropic metal it mixes directions. It's left out where the anisotropy is extreme, or puts it above the mobility for every choice of axes. The ballistic conductance is per area of the named plane. x lies along a, y in the plane of a and b, and z at right angles to both.", "tests": "Our tests, as shares of a Hall tensor's largest component (or of 0.5e-10 m³/C, if that is more), for assumed scattering: in the main method, finer meshes and sheets moved about 4,000 metals' tensors at 0 K by a median 0.3%, about one in 100 by over 10%, and the worst by 56%. Our own sum over the triangles stands in for the orbits where the usual sheets failed, where ρλ differs over tenfold between directions, or where the tensors at 0 and 295 K lie very far apart. In PBEsol, VASP with BoltzTraP2 repeated 131 cells of up to 8 atoms within a median 2.5% for equal paths and 5% for equal times, though a tenth were over about 20% off, and the worst 73%. The finer settings moved the mean transverse magnetoresistance at 100 T nm by a median 0.3% of itself and up to 20%, where it's over 0.001%. HSE06's k-mesh is twice as coarse as the others', and neither it nor the phonons' meshes were tested.", "lab_check": "Our Hall coefficients missed their lab check, which was fixed beforehand for equal paths. In 15 nonmagnetic compounds at room temperature, two of them silicides and none an aluminide, the main method's differed from the measured ones by a median 59%, with one sign wrong, and 5 of 14 elements' signs were wrong too. For equal times the compounds' differed by 57%, with no sign wrong. With the phonons' own scattering they differed by 39%, with no sign wrong, in the 14 that gave a value. Most of the measurements are of films or were read off figures, and three doubtful ones were left out. Other studies of three of our worst misses, which we looked for only afterwards, differ from those used by up to tenfold and lie nearer to ours, so these figures may overstate our errors up to twofold.", "doubts": ["Some of these results are doubtful; see the notes after them."], "with_the_phonons'_scattering": "Its phonons weren't calculated, so its stability is unchecked too.", "Hall_coefficient_at_295_K_for_assumed_scattering_1e-10_m3_C": {"r²SCAN": {"equal_mean_free_paths": {"field along a": -15.1, "field along c": -3.8, "mean": -11.3}, "equal_relaxation_times": {"field along a": -19.8, "field along c": -8.79, "mean": -16.1}}, "PBEsol": {"equal_mean_free_paths": {"field along a": -16.4, "field along c": -11.0, "mean": -14.6}, "equal_relaxation_times": {"field along a": -22.6, "field along c": -6.77, "mean": -17.3}}, "LAK": {"equal_mean_free_paths": {"field along a": -20.6, "field along c": 0.896, "mean": -13.4}, "equal_relaxation_times": {"field along a": -28.6, "field along c": -9.46, "mean": -22.2}}, "HSE06": {"equal_relaxation_times": {"field along a": -15.8, "field along c": -4.42, "mean": -12.0}}, "r²SCAN with spin–orbit coupling": {"equal_relaxation_times": {"field along a": -19.8, "field along c": -8.43, "mean": -16.0}}}, "its_mean_for_equal_paths": {"sign": "All 5 methods with a value have it negative, though they share that assumption.", "range_across_methods_1e-10_m3_C": 3.3, "as_percent_of_their_mean_size": 26.0}, "from_that_mean": {"r²SCAN": {"sign": "as of electrons", "Hall_density_1e22_per_cm3": 0.552, "Hall_density_per_atom": 0.518, "Hall_mobility_for_each_nm_of_path_cm2_V_s": 1.67}, "PBEsol": {"sign": "as of electrons", "Hall_density_1e22_per_cm3": 0.428, "Hall_density_per_atom": 0.402, "Hall_mobility_for_each_nm_of_path_cm2_V_s": 2.29}, "LAK": {"sign": "as of electrons", "Hall_density_1e22_per_cm3": 0.464, "Hall_density_per_atom": 0.436, "Hall_mobility_for_each_nm_of_path_cm2_V_s": 1.83}}, "by_band_in_r²SCAN_for_equal_paths": {"about": "The bands near the Fermi level, upwards in energy, but for those with next to no part. Two that a screw axis sticks together on a face of the zone count as one.", "bands": [{"percent_of_the_conductivity": 0.2, "part_of_the_mean_Hall_coefficient_1e-10_m3_C": 0.626}, {"percent_of_the_conductivity": 6.9, "part_of_the_mean_Hall_coefficient_1e-10_m3_C": 9.2}, {"percent_of_the_conductivity": 25.1, "part_of_the_mean_Hall_coefficient_1e-10_m3_C": 11.2}, {"percent_of_the_conductivity": 39.8, "part_of_the_mean_Hall_coefficient_1e-10_m3_C": -5.01}, {"percent_of_the_conductivity": 20.4, "part_of_the_mean_Hall_coefficient_1e-10_m3_C": -16.6}, {"percent_of_the_conductivity": 6.4, "part_of_the_mean_Hall_coefficient_1e-10_m3_C": -8.14}, {"percent_of_the_conductivity": 1.0, "part_of_the_mean_Hall_coefficient_1e-10_m3_C": -2.14}, {"percent_of_the_conductivity": 0.1, "part_of_the_mean_Hall_coefficient_1e-10_m3_C": -0.284}, {"percent_of_the_conductivity": 0.0, "part_of_the_mean_Hall_coefficient_1e-10_m3_C": -0.066}]}, "magnetoresistance": {"about": "The rise of the resistivity in a field, in % and to no finer than 0.001, for equal paths. It depends only on the field times the path. A mean is over fields and currents along x, y and z. These values have no lab check.", "transverse_mean": {"r²SCAN": {"100 T nm": 14.0, "1000 T nm": 200.0}, "PBEsol": {"100 T nm": 15.0, "1000 T nm": 210.0}, "LAK": {"100 T nm": 13.0, "1000 T nm": 200.0}, "HSE06": {"100 T nm": 14.0, "1000 T nm": 210.0}, "r²SCAN with spin–orbit coupling": {"100 T nm": 14.0, "1000 T nm": 200.0}}, "longitudinal_mean": {"r²SCAN": {"100 T nm": 6.8, "1000 T nm": 56.0}, "PBEsol": {"100 T nm": 7.5, "1000 T nm": 59.0}, "LAK": {"100 T nm": 6.6, "1000 T nm": 53.0}, "HSE06": {"100 T nm": 7.1, "1000 T nm": 59.0}, "r²SCAN with spin–orbit coupling": {"100 T nm": 6.7, "1000 T nm": 56.0}}, "in_r²SCAN_at_100_T_nm": {"field along x": {"current along x": 7.5, "current along y": 16.0, "current along z": 14.0}, "field along y": {"current along x": 16.0, "current along y": 8.3, "current along z": 14.0}, "field along z": {"current along x": 13.0, "current along y": 13.0, "current along z": 4.7}}}, "Fermi_surface": {"r²SCAN": {"rho_lambda_1e-16_ohm_m2": {"along a": 67.7, "along c": 68.4, "mean": 67.9}, "mean_speed_1e5_m_s": 3.76, "ballistic_conductance_1e15_S_m2": {"(0001)": 0.0987, "(10-10)": 0.105, "(11-20)": 0.108, "(10-11)": 0.111}}, "PBEsol": {"rho_lambda_1e-16_ohm_m2": {"along a": 66.2, "along c": 59.4, "mean": 63.8}, "mean_speed_1e5_m_s": 3.73, "ballistic_conductance_1e15_S_m2": {"(0001)": 0.113, "(10-10)": 0.109, "(11-20)": 0.113, "(10-11)": 0.121}}, "LAK": {"rho_lambda_1e-16_ohm_m2": {"along a": 73.8, "along c": 72.6, "mean": 73.4}, "mean_speed_1e5_m_s": 3.56, "ballistic_conductance_1e15_S_m2": {"(0001)": 0.0928, "(10-10)": 0.0967, "(11-20)": 0.099, "(10-11)": 0.103}}, "HSE06": {"rho_lambda_1e-16_ohm_m2": {"along a": 65.0, "along c": 65.6, "mean": 65.2}, "mean_speed_1e5_m_s": 4.21, "ballistic_conductance_1e15_S_m2": {"(0001)": 0.103, "(10-10)": 0.109, "(11-20)": 0.113, "(10-11)": 0.116}}, "r²SCAN with spin–orbit coupling": {"rho_lambda_1e-16_ohm_m2": {"along a": 68.5, "along c": 68.6, "mean": 68.5}, "mean_speed_1e5_m_s": 3.76, "ballistic_conductance_1e15_S_m2": {"(0001)": 0.0983, "(10-10)": 0.104, "(11-20)": 0.107, "(10-11)": 0.11}}}, "at_0_K": {"Hall_coefficient_1e-10_m3_C": {"r²SCAN": {"equal_mean_free_paths": {"field along a": -44.1, "field along c": -29.3, "mean": -39.2}, "equal_relaxation_times": {"field along a": -29.2, "field along c": -16.2, "mean": -24.9}}, "PBEsol": {"equal_mean_free_paths": {"field along a": -34.6, "field along c": -49.7, "mean": -39.6}, "equal_relaxation_times": {"field along a": -38.4, "field along c": -19.2, "mean": -32.0}}, "LAK": {"equal_mean_free_paths": {"field along a": -42.9, "field along c": -29.8, "mean": -38.5}, "equal_relaxation_times": {"field along a": -35.2, "field along c": -16.1, "mean": -28.8}}, "HSE06": {"equal_relaxation_times": {"field along a": -31.0, "field along c": -13.2, "mean": -25.1}}, "r²SCAN with spin–orbit coupling": {"equal_relaxation_times": {"field along a": -29.0, "field along c": -15.5, "mean": -24.5}}}, "largest_change_of_a_component_with_finer_meshes_and_sheets_in_r²SCAN": {"equal_mean_free_paths": {"1e-10_m3_C": 0.15, "percent_of_the_largest_component": 0.3}, "equal_relaxation_times": {"1e-10_m3_C": 0.17, "percent_of_the_largest_component": 0.6}}}, "copper_calculated_likewise": {"Hall_coefficient_at_295_K_1e-10_m3_C": {"with_the_phonons'_scattering": {"r²SCAN": -0.399, "PBEsol": -0.389, "RPBE": -0.477}, "equal_mean_free_paths": {"r²SCAN": -0.357, "PBEsol": -0.358, "LAK": -0.35}, "equal_relaxation_times": {"r²SCAN": -0.452, "PBEsol": -0.453, "LAK": -0.444, "HSE06": -0.472}}, "transverse_magnetoresistance_at_100_T_nm_percent": {"r²SCAN": 0.027, "PBEsol": 0.027, "LAK": 0.027, "HSE06": 0.028}}, "structure_in_r²SCAN": {"conventional_cell": {"lengths_A": [16.6414, 16.6414, 9.4036], "angles_deg": [90.0, 90.0, 120.0]}, "primitive_vectors_A": [[16.6414, 0.0, 0.0], [-8.3207, 14.4119, 0.0], [0.0, 0.0, 9.4036]], "fractional_sites": [["Cs", 0.0, 0.0, 0.0], ["Cs", 0.3333, 0.6667, 0.1993], ["Cs", 0.3333, 0.6667, 0.8007], ["Cs", 0.447, 0.553, 0.0], ["Cs", 0.447, 0.894, 0.0], ["Cs", 0.106, 0.553, 0.0], ["Cs", 0.7845, 0.2155, 0.0], ["Cs", 0.7845, 0.569, 0.0], ["Cs", 0.431, 0.2155, 0.0], ["Cs", 0.5513, 0.4487, 0.5], ["Cs", 0.5513, 0.1027, 0.5], ["Cs", 0.8973, 0.4487, 0.5], ["Cs", 0.8877, 0.1123, 0.5], ["Cs", 0.8877, 0.7753, 0.5], ["Cs", 0.2247, 0.1123, 0.5], ["Cs", 0.1895, 0.8105, 0.2161], ["Cs", 0.1895, 0.379, 0.2161], ["Cs", 0.621, 0.8105, 0.2161], ["Cs", 0.1895, 0.8105, 0.7839], ["Cs", 0.1895, 0.379, 0.7839], ["Cs", 0.621, 0.8105, 0.7839], ["O", 0.2533, 0.7467, 0.0], ["O", 0.2533, 0.5065, 0.0], ["O", 0.4935, 0.7467, 0.0]]}, "notes_on_the_results": {"doubts": ["In r²SCAN the search found a spin-polarised state 10 meV an atom lower, with next to no net moment on any atom. It wasn't taken, so the values are those of the state without spin. r²SCAN tends to overstate metals' magnetism, so the real crystal may have no such state.", "In r²SCAN its bands' parts of the mean Hall coefficient for equal paths nearly cancel, so unequal scattering could change even its sign.", "In HSE06 and r²SCAN with spin–orbit coupling the run for a better Hall tensor at 295 K gave no value, so it's that of the program's orbits, and may be 10% off or much more.", "In r²SCAN and PBEsol the Hall tensor's terms change sharply with energy, which our row of energies may not resolve, so at 295 K it may be 10% off or more."]}, "run_times": ["relaxation of the crystal in our DFT code, with no result as it ran out of memory: 2,324 s on 32 vCPUs (AMD EPYC).", "r²SCAN relaxation of the crystal, with a search for lower electronic states, in our DFT code (24 atoms): 2,184 s on one H100.", "r²SCAN Fermi sheets at 295 K, with their orbits in a magnetic field, in our DFT code, in which at least one calculation stopped for want of memory: 947 s on 16 vCPUs (Intel Xeon).", "r²SCAN Fermi sheets at 295 K, with their orbits in a magnetic field, in our DFT code (24 atoms): 304 s on 16 vCPUs (AMD EPYC).", "r²SCAN Fermi sheets at 0 K, with their orbits in a magnetic field, in our DFT code, 2 runs (24 atoms): 373 to 956 s each on 16 vCPUs (Intel Xeon).", "PBEsol Fermi sheets at 295 K, with their orbits in a magnetic field, in our DFT code, in which at least one calculation stopped for want of memory: 635 s on 16 vCPUs (Intel Xeon).", "PBEsol Fermi sheets at 295 K, with their orbits in a magnetic field, in our DFT code (24 atoms): 536 s on 16 vCPUs (AMD EPYC).", "PBEsol Fermi sheets at 0 K, with their orbits in a magnetic field, in our DFT code (24 atoms): 152 s on 16 vCPUs (AMD EPYC).", "LAK Fermi sheets at 295 K, with their orbits in a magnetic field, in our DFT code, in which at least one calculation stopped for want of memory: 1,300 s on 16 vCPUs (Intel Xeon).", "LAK Fermi sheets at 295 K, with their orbits in a magnetic field, in our DFT code (24 atoms): 540 s on 16 vCPUs (Intel Xeon).", "LAK Fermi sheets at 0 K, with their orbits in a magnetic field, in our DFT code (24 atoms): 287 s on 16 vCPUs (Intel Xeon).", "HSE06 Fermi sheets at 295 K, with their orbits in a magnetic field, in our DFT code, in which at least one calculation stopped for want of memory: 3,254 s on 16 vCPUs (AMD EPYC).", "HSE06 Fermi sheets at 295 K, with their orbits in a magnetic field, in our DFT code (24 atoms): 558 s on 16 vCPUs (AMD EPYC).", "HSE06 Fermi sheets at 0 K, with their orbits in a magnetic field, in our DFT code (24 atoms): 2,844 s on 16 vCPUs (AMD EPYC).", "r²SCAN with spin–orbit coupling Fermi sheets at 295 K, with their orbits in a magnetic field, in our DFT code, in which at least one calculation stopped for want of memory, 2 runs: 702 to 1,266 s each on 16 vCPUs (AMD EPYC, Intel Xeon).", "r²SCAN with spin–orbit coupling Fermi sheets at 295 K, with their orbits in a magnetic field, in our DFT code (24 atoms): 1,445 s on 32 vCPUs (AMD EPYC 9755).", "r²SCAN with spin–orbit coupling Fermi sheets at 0 K, with their orbits in a magnetic field, in our DFT code, in which at least one calculation stopped for want of memory: 1,427 s on 16 vCPUs (Intel Xeon).", "r²SCAN with spin–orbit coupling Fermi sheets at 0 K, with their orbits in a magnetic field, in our DFT code (24 atoms): 1,017 s on 32 vCPUs (AMD EPYC).", "r²SCAN Fermi sheets at 295 K, for the sum over their triangles, in our DFT code, in which at least one calculation stopped for want of memory: 620 s on 16 vCPUs (Intel Xeon).", "r²SCAN Fermi sheets at 295 K, for the sum over their triangles, in our DFT code, in which at least one calculation stopped for want of memory: 637 s on 32 vCPUs (Intel Xeon).", "r²SCAN Fermi sheets at 295 K, for the sum over their triangles, in our DFT code (24 atoms): 1,486 s on 32 vCPUs (AMD EPYC).", "PBEsol Fermi sheets at 295 K, for the sum over their triangles, in our DFT code, in which at least one calculation stopped for want of memory: 623 s on 16 vCPUs (Intel Xeon).", "PBEsol Fermi sheets at 295 K, for the sum over their triangles, in our DFT code, in which at least one calculation stopped for want of memory: 301 s on 32 vCPUs (AMD EPYC).", "PBEsol Fermi sheets at 295 K, for the sum over their triangles, in our DFT code (24 atoms): 1,350 s on 32 vCPUs (AMD EPYC).", "LAK Fermi sheets at 295 K, for the sum over their triangles, in our DFT code, in which at least one calculation stopped for want of memory: 994 s on 16 vCPUs (Intel Xeon).", "LAK Fermi sheets at 295 K, for the sum over their triangles, in our DFT code (24 atoms): 1,157 s on 32 vCPUs (AMD EPYC).", "HSE06 Fermi sheets at 295 K, for the sum over their triangles, in our DFT code, in which at least one calculation stopped for want of memory: 8,722 s on 16 vCPUs (Intel Xeon).", "HSE06 Fermi sheets at 295 K, for the sum over their triangles, in our DFT code, in which at least one calculation stopped for want of memory: 1,359 s on 32 vCPUs (Intel Xeon).", "Fermi sheets in our DFT code, for the sum over their triangles, with no result as it passed its time limit: 14,404 s on 32 vCPUs (Intel Xeon).", "r²SCAN with spin–orbit coupling Fermi sheets at 295 K, for the sum over their triangles, in our DFT code, in which at least one calculation stopped for want of memory: 243 s on 16 vCPUs (AMD EPYC).", "r²SCAN with spin–orbit coupling Fermi sheets at 295 K, for the sum over their triangles, in our DFT code, in which at least one calculation stopped for want of memory, 2 runs: 1,457 to 3,291 s each on 32 vCPUs (AMD EPYC, Intel Xeon)."]}